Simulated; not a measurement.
{"formula": "Th2PuO6", "space_group": "P-3m1", "property": "refractive index and optical absorption", "method": {"name": "r²SCAN by independent particles, moved to HSE06's gap, without excitons, local fields, phonons or spin–orbit coupling", "program": "dft", "known_error": "We have no test on magnets, and in our tests on 54 other crystals with direct gaps over 1.2 eV, it missed the refractive index measured below the gap by 3% on average."}, "notes": ["Spin–orbit coupling, which is left out, splits a partly filled f shell, and may change the gap and this spectrum markedly.", "The onsets share the error of HSE06's gap. In our tests on four magnetic dioxides of actinides, HSE06 missed the measured gap by 0.3 eV on average.", "The remaining notes are on the crystal's structure and ground state.", "A partly filled 5f shell has several states in r²SCAN, and a calculation can end in one that is up to 0.1 eV per atom above the lowest, with another gap and another ranking of the magnetic orders.", "r²SCAN puts the filled 5f levels of plutonium too high and the empty ones too low, so the real gap may be much wider than r²SCAN's, as it was by 1.5 to 2 eV in our tests of three dioxides.", "With spin–orbit coupling a gap in r²SCAN is usually too narrow, so it needn't be nearer the real one than the gap without.", "r²SCAN can choose the wrong magnetic order, or give one to a crystal that really has none."], "caution": "Some of these results are doubtful; see the notes after them.", "structure": {"cell": {"a": 3.914, "c": 9.605}, "sites": [["Th", "2d", "1/3", "2/3", 0.3295], ["Pu", "1a", 0, 0, 0], ["O", "2c", 0, 0, 0.2444], ["O", "2d", "1/3", "2/3", 0.0763], ["O", "2d", "1/3", "2/3", 0.5848]], "relaxed_in": "r²SCAN", "starting_structure": "a guess, made by putting other elements into another crystal's structure, and relaxing or resizing it with learned potentials"}, "values": {"refractive_index_at_long_wavelengths": 2.11, "electronic_permittivity": 4.44, "refractive_index_at_589_nm": 2.15, "refractive_index_at_589_nm_by_polarisation": {"across c": 2.17, "along c": 2.12}, "birefringence_at_long_wavelengths": 0.04, "birefringence_at_589_nm": 0.053, "abbe_number": 31, "onset_of_direct_absorption_at_1_per_μm_eV": 3.3, "onset_above_band_gap_eV": 0.26, "onset_of_direct_absorption_at_10_per_μm_eV": 3.75, "direct_absorption_at_589_nm_per_μm": 0, "efficiency_of_an_ideal_solar_cell_0.5_μm_thick_by_direct_absorption_percent": 1.3}, "ground_state": {"method": "r²SCAN", "program": "dft", "energy_above_hull_meV_per_atom": 12, "magnetic_order": "antiferromagnetic"}, "notes_on_the_results": {"notes": ["Every transition is moved up by 1.67 eV, which makes the least direct gap 3.25 eV, as in HSE06. The band gap in HSE06 is 3.05 eV, and without phonons nothing is absorbed between the two.", "The transition across r²SCAN's least direct gap is forbidden or nearly so: its Kane energy 2|p|²/m is under 0.01 eV. No transition at that point up to 3.0 eV higher has a mean Kane energy of 1 eV.", "Some polarisation reaches 1 per μm at 3.28 eV, and at 4.33 eV all of them do, a spread of 1.06 eV. By axis, it is first reached at 3.29 eV across c and 3.76 eV along c. In between, the strongest absorption falls back to 0.33 per μm, at 3.42 eV.", "Up to 10 eV, the mean ε₂, smoothed by 0.1 eV, has peaks of 0.72 at 3.7 eV, 1.6 at 4.7 eV and 5.5 at 8.4 eV.", "Sunlight (AM1.5G) offers 1.6 mA/cm² above the band gap of 3.05 eV, of which a film 500 nm thick on a mirror, with no reflection at its front, absorbs 0.5 by direct transitions. With only the radiative loss of a perfect absorber with that gap, a film's efficiency would be 1.3%. That is as uncertain as the absorption near the edge.", "The shift exceeds the gap that it corrects, so the strength of the absorption near the edge is uncertain. Where that absorption is strong, the index is uncertain too, even at long wavelengths. In a magnet one shift for all transitions is crude, and those within an ion's own shell, which colour many such crystals, are missing. With Pu, spin–orbit coupling could lower the edge by anything from almost nothing to about 1.2 eV, and no value from this spectrum is corrected for that. If p, d or f levels of Pu form a band edge, spin–orbit coupling mixes them, which can brighten a weak or forbidden transition, though not one that parity forbids, and can shrink the spread between polarisations. r²SCAN misplaces the f levels of Pu, so the transitions from or to them are unreliable.", "The order of its spins splits polarisations that the given structure makes alike, so the spread of the onsets is unsure, and the birefringence may owe something to that order.", "The remaining notes are on the crystal's structure and ground state.", "The ground state's moments on plutonium are the spins alone, without the orbital moments that spin–orbit coupling brings. The real moments on plutonium, and their order, may be quite different, or they may vanish."]}, "run_times": {"this_property": ["HSE06 single point with band energies, 2 runs (18 atoms, 36 k-points, bands at 6 k-points, spin-polarised): 5.8 to 14 min each on 16 vCPUs (Intel Xeon).", "PBEsol+U single point, 2 runs (18 atoms, 15 k-points, spin-polarised): 8 to 16 s each on 4 vCPUs (Intel Xeon).", "PBEsol+U search for the lowest filling of the orbitals (18 atoms, 15 k-points, spin-polarised, light settings): 2.7 min on 4 vCPUs (Intel Xeon).", "r²SCAN single point with independent-particle optics, 2 runs (18 atoms, 160 k-points, spin-polarised): 4.0 min (1 k-point for the optics, 99 empty bands) and 25 min (127 empty bands, k·p interpolation between the k-points) on 16 vCPUs (Intel Xeon).", "Together these used 13 vCPU-hours."]}}